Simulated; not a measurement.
{"formula": "Pb2ScPaS6", "space_group": "R3", "property": "spin–orbit splittings at the band edges", "method": {"name": "r²SCAN with spin–orbit coupling", "program": "dft", "known_error": "In our tests on 11 semiconductors with no atom heavier than tellurium, r²SCAN's split-off energies were typically 5% under the measured ones (in Carrier and Wei, arXiv:cond-mat/0403409), while its gaps are usually too narrow, and its spin splittings have had only one test against measurement (Sakano et al., arXiv:1205.3005)."}, "notes": ["The bands, and so the gap, were made self-consistent with spin–orbit coupling, with no atom moved.", "Coordinates of k are in the reciprocal axes of the conventional cell.", "The remaining notes are on the crystal's structure and ground state.", "Few compounds of Pa have been made, so a missing competing phase is likelier than usual.", "Without spin–orbit coupling, the gap in r²SCAN+rVV10 of a compound of Pb, Bi or Po can be far wider than the real one, as it is in PbTe and Bi₂Te₃.", "With spin–orbit coupling a gap in r²SCAN+rVV10 is usually too narrow, so it needn't be nearer the real one than the gap without."], "values": {"r²SCAN_gap_without_the_coupling_eV": 1.69, "r²SCAN_gap_with_the_coupling_eV": 1.48, "valence_top_at": "near k = (0.22, −0.11, 0.1)", "conduction_bottom_at": "near k = (0.48, −0.06, 0.62)", "valence_spin_splitting_meV": 25, "conduction_spin_splitting_meV": 40, "conduction_spin_splitting_coefficient_α_eV_Å": 0.24}, "structure": {"cell": {"a": 7.06, "c": 17.6}, "sites": [["Pb", "3a", 0, 0, 0], ["Pb", "3a", 0, 0, 0.4978], ["Sc", "3a", 0, 0, 0.2119], ["Pa", "3a", 0, 0, 0.7106], ["S", "9b", 0.0735, 0.3405, 0.2864], ["S", "9b", 0.079, 0.7311, 0.7887]], "relaxed_in": "r²SCAN+rVV10", "starting_structure": "a calculated one from the Alexandria database"}, "ground_state": {"method": "r²SCAN+rVV10", "program": "dft", "energy_above_hull_meV_per_atom": 36, "magnetic_order": "none"}, "notes_on_the_results": {"notes": ["Without the coupling, the conduction edge at the zone-boundary point k = (0, 0, 1.5) has three levels within 171 meV. With it, the second pair of levels there lies 255 meV higher than the first, and the third 303 meV higher. The closest fit to one threefold level has a split-off energy of 226 meV. That doesn't count as a value, since they may be unrelated f levels of Pa.", "Without the coupling, the valence edge isn't a threefold level that lies clear of the other bands, so it gets no split-off energy.", "Spins at the valence edge: the band's two branches lie 25 meV apart. The edge is a valley away from the k-points at which time reversal makes them meet, so it has no linear coefficient. Of such points the band comes nearest to the edge at Γ, 51 meV lower, near which its branches part by 2αk, with α of 0.13 eV Å across [0 0 1] and under 0.05 along it.", "Spins at the conduction edge: the band's two branches lie 40 meV apart. The edge lies 0.088 Å⁻¹ from the zone-boundary point k = (0.5, 0, 0.5), where time reversal makes them meet, and 11 meV lower than the band there. Near that point they part by 2αk, with a linear coefficient α of 0.24 eV Å roughly along [2 3 −1], 0.18 roughly along [3 2 1], and 0.05 at right angles to both. The spins mix Rashba's pattern with a radial one. Their component along any one axis makes up at most 71% of their squared length, with each direction of k weighted by its splitting squared. The points that are equivalent to it, or nearly, have other axes, and over them all the share is 44%. Rashba's pattern makes up 79% of the spins' squared length, with the same weights."]}, "run_times": {"this_property": ["r²SCAN single point, 2 runs (10 atoms): 6 s (50 k-points) and 10 s (162 k-points) on 4 vCPUs (AMD EPYC).", "r²SCAN single point with band energies, 4 runs (10 atoms, 50 k-points): from 7 s (bands at 15 k-points) to 18 s (bands at 41 k-points) on 4 vCPUs, summing to 48 s.", "r²SCAN+SOC single point with band energies (10 atoms, 50 k-points, with a search for the band edges over many further k-points): 49 s on 16 vCPUs (Intel Xeon).", "Together these used 17 vCPU-minutes."]}}